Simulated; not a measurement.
{"formula": "CsYTe3O8", "space_group": "R-3", "property": "relaxed structure and ground state", "method": {"name": "LAK", "program": "VASP 6.6.1", "in_general": "The crystal is relaxed with density functional theory in VASP, a plane-wave PAW code, using LAK, a meta-GGA functional, with spin. DFT starts from a learned potential's guess (PET-MAD or PET-OMat) where that lies near the starting structure, and from the starting structure too where the guess goes far. A few collinear magnetic orders are tried wherever a moment survives, and the relaxation keeps the starting symmetry unless such an order lowers it. All this is at 0 K, for perfectly ordered crystals, without zero-point energy, spin–orbit coupling, a Hubbard U or long-range dispersion forces. VASP gives the energies, forces and stresses, and our own optimiser moves the atoms and the cell, with the stress corrected for the finite cutoff."}, "values": {"volume_Å3_per_atom": 17.9, "density_g_per_cm3": 5.23, "formation_energy_eV_per_atom": -1.874, "band_gap_eV": 3.98, "least_direct_gap_eV": 4.04, "magnetic_order": "none"}, "structure": {"cell": {"a": 7.399, "c": 29.455}, "sites": [["Cs", "6c", 0, 0, 0.1423], ["Y", "3a", 0, 0, 0], ["Y", "3b", 0, 0, 0.5], ["Te", "18f", 0.001, 0.4935, 0.939], ["O", "6c", 0, 0, 0.2609], ["O", "6c", 0, 0, 0.3854], ["O", "18f", 0.0065, 0.2478, 0.9515], ["O", "18f", 0.0394, 0.5359, 0.1234]], "relaxed_in": "LAK", "starting_structure": "a measured one from the Crystallography Open Database", "before_relaxation": {"space_group": "R-3", "cell": {"a": 7.377, "c": 28.933}, "sites": [["Cs", "6c", 0, 0, 0.1426], ["Y", "3a", 0, 0, 0], ["Y", "3b", 0, 0, 0.5], ["Te", "18f", 0.0017, 0.4951, 0.94], ["O", "6c", 0, 0, 0.2593], ["O", "6c", 0, 0, 0.3819], ["O", "18f", 0.0063, 0.2477, 0.9513], ["O", "18f", 0.0424, 0.5274, 0.1228]]}}, "measured": ["Measured at 298 K: a = 7.377 Å and c = 28.933 Å (Kim et al., Inorganic Chemistry, 2014; COD 4341956). The relaxed volume is 2.4% larger. In the measured cell, the relaxed fractional coordinates put every atom within 0.11 Å of its measured place."], "notes_on_the_results": {"notes": ["Relaxed CsYTe₃O₈: space group R-3, 26 atoms in the primitive cell, 17.90 Å³ per atom, 5.23 g/cm³", "Neighbours: Cs has 13 O at 3.11 to 3.87 Å. Y1 has 6 O at 2.31 Å [YO₆ octahedron, angles 86 to 94°]. Y2 has 6 O at 2.28 Å [YO₆ octahedron]. Te has 4 O (1 at 1.86, 1 at 1.87 and 2 at 2.16 Å, the nearest two 99° apart). O1 has 3 Te at 2.16 Å and 1 Cs at 3.49 Å. O2 has 3 Te at 2.16 Å. O3 has 1 Te at 1.87 Å, 1 Y at 2.31 Å and 1 Cs at 3.30 Å. O4 has 1 Te at 1.86 Å, 1 Y at 2.28 Å and 3 Cs (1 at 3.11, 1 at 3.63 and 1 at 3.87 Å).", "Formation energy: −1.874 eV per atom, from bcc Cs (space group Im-3m), hcp Y (space group P6_3/mmc, ferromagnetic in LAK, unlike the real metal), trigonal Te (space group P3_121) and O₂ molecules.", "Magnetism: no moments survive from a start with parallel spins.", "Band gap (LAK): 3.98 eV, indirect, from a point near k = (0, 0.36, 0.5) to Γ. The least direct gap is 4.04 eV, at a point near k = (0.44, −0.18, 0.1). Here k is in the reciprocal axes of the conventional cell."]}, "run_times": {"this_calculation": ["VASP, LAK single point (26 atoms, 16 k-points, spin-polarised, light settings): 14 min on 4 vCPUs (AMD EPYC).", "VASP, LAK single point (26 atoms, 49 k-points): 3.9 min on 16 vCPUs (AMD EPYC).", "The learned potential PET-OMat, finite-difference Hessian to precondition DFT's relaxation (26 atoms): 10 s on 4 vCPUs (Intel Xeon).", "VASP, LAK relaxation (26 atoms, 16 k-points, 4 steps): 7.6 min on 16 vCPUs (AMD EPYC).", "VASP, LAK single point with band energies (26 atoms, 25 k-points, bands at 129 k-points): 16 min on 16 vCPUs (AMD EPYC).", "Together these used 8.2 vCPU-hours."]}}